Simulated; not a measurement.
{"formula": "Ca2Pd6Zn9", "space_group": "P6/mmm", "property": "optical response and colour of a metal", "method": {"name": "r²SCAN", "program": "dft", "known_error": "In our tests on 21 metals, its reflectance near 633 nm missed the measured one by 4 percentage points in the median, but by 19 to 28 in copper, TiN and AuAl₂, and in an earlier test by 38 in VN."}, "notes": ["The spectrum is that of independent particles, without local fields or spin–orbit coupling. The free electrons' damping isn't calculated, but taken as 0.1 eV. The transitions between bands are smeared by 0.1 eV, and their lifetimes, which would smooth peaks and dips, are left out.", "A reflectance is a flat surface's at normal incidence, and the colour is that of its mirror reflection in daylight. They and ε are means over polarisations. The film is free-standing and has that mean ε, and the sunlight is AM1.5G. The sphere is far smaller than the wavelength, and a value for a range is a mean over photon energy.", "The lowest plasmon is taken as the first energy at which ε₁ rises through zero with an ε₂ under 2, or under 5 if that zero is sharp. The strongest peak of energy loss can lie far higher."], "values": {"unscreened_plasma_energy_of_free_electrons_eV": 4.94, "least_unscreened_plasma_energy_over_polarisations_eV": 3.72, "polarisation_of_plasmon_and_onset": "along c", "lowest_plasmon_eV": 7.05, "interband_onset_eV": null, "reflectance_percent": {"450 nm": 53, "550 nm": 63, "633 nm": 68, "650 nm": 69}, "permittivity_at_633_nm": {"ε1": -12, "ε2": 13}, "interband_ε2": {"0.5 eV": 65, "0.75 eV": 32, "1 eV": 25, "1.25 eV": 26, "1.5 eV": 27, "2 eV": 12, "3 eV": 6.4, "5 eV": 4.8}, "plasmonic_quality_−ε1/ε2_at_633_nm": 0.88, "colour_CIELAB": {"L*": 84, "a*": 0, "b*": 9, "C*": 9}, "sunlight_absorbed_by_an_opaque_piece_percent": 34, "daylight_through_a_10_nm_film_percent": 35, "width_of_hyperbolic_range_eV": 0.0, "absorption_of_a_small_sphere_in_water_um2_per_um3": {"400 to 700 nm": 26, "700 to 1350 nm": 4.3}, "mean_interband_ε2_from_800_to_2500_nm": 31}, "structure": {"cell": {"a": 5.362, "c": 12.313}, "sites": [["Ca", "2e", 0, 0, 0.3282], ["Pd", "2c", "1/3", "2/3", 0], ["Pd", "4h", "1/3", "2/3", 0.33], ["Zn", "3g", 0.5, 0, 0.5], ["Zn", "6i", 0.5, 0, 0.1622]], "relaxed_in": "r²SCAN", "starting_structure": "a calculated one from the Alexandria database"}, "ground_state": {"method": "r²SCAN", "program": "dft", "energy_above_hull_meV_per_atom": 103, "magnetic_order": "none"}, "notes_on_the_results": {"notes": ["The free electrons' plasma energy is 4.94 eV (3.7 across c and 6.8 along c). The plasmon is given for light polarised along c, where the crystal conducts best. With the transitions between bands, the lowest plasmon lies at 7.05 eV, where that polarisation's ε₁ rises through zero and ε₂, with the free electrons' part, is 1.7. By axis, the lowest plasmons are: none under 8 eV (a zero at 1.09 eV is too damped) across c and 7.05 eV along c.", "For light polarised along c, the ε₂ of the transitions between bands is already over 1 at 0.3 eV, the lowest energy that is looked at, so no onset is given. A clear window, in which it stays under 1 just above the plasmon, is looked for only where the plasmon lies under 5 eV.", "At 633 nm, by axis, ε is −9.5 + 13i across c and −16 + 13i along c. Depending on the polarisation, it reflects 65% across c and 75% along c, a contrast of 10 points.", "The absorption of a small sphere of it in water has no strong, clear peak between 0.5 and 5 eV, but rises to 102 μm² per μm³ by 5 eV. The sphere's plasmon needs ε₁ near −3.5 and a small ε₂.", "From 3.43 eV to 3.96 eV, ε₁ is negative for one polarisation and positive for another, and that is the widest of several such stretches. But to count as hyperbolic it has to be larger in size than ε₂ in both, and no such range is 0.05 eV wide. Within that stretch it comes nearest at 3.60 eV, where ε is 1.0 + 6.2i across c and −5.6 + 6.6i along c."]}, "run_times": {"this_property": ["r²SCAN single point with independent-particle optics (17 atoms, 256 k-points, 251 bands, k·p interpolation between the k-points): 8.4 min on 4 vCPUs (Intel Xeon)."]}}